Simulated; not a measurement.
{"reaction": "TaCl5(NHMe2) → TaCl5 + HNMe2", "what": "Loss of NHMe2 from pentachloro(dimethylamine)tantalum as a neutral molecule, in the gas", "ligands": {"NHMe2": "dimethylamine"}, "about": "Each species is calculated as one uncharged molecule in vacuum, in its lowest form found, whatever its form in a real solid, liquid or vapour. Molecules are chosen to fill series, and some have never been made.", "series": ["Loss of NHMe2 from MCl5(NHMe2) as a neutral molecule, in the gas", "Loss of L from TaCl5L as a neutral molecule, in the gas"], "method": {"program": "The DFT code, in Gaussian basis sets, with all electrons and scalar relativity (X2C).", "structures": "Shapes, conformers and spins were searched with the learned potential OrbMol-v2. The lowest few of each spin were then relaxed in PBE0-D3(BJ), which also gave the harmonic vibrations. That used x2c-TZVPPall on C and H, and the energies' basis on other atoms.", "energies": "Single points on those structures, each with a search for lower electronic states, in x2c-TZVPPall (quadruple zeta from K on) with added diffuse functions, and with no counterpoise correction. Open shells are unrestricted, and so is a singlet where that lowers it. Each species has the spin that is lowest in ωB97M-V, which is the main method. ωB97M(2) is a double hybrid.", "CCSD(T)": "On restricted Hartree–Fock orbitals, in x2c-TZVPPall, plus MP2's change on going to x2c-QZVPPall with added diffuse functions. Hf to Hg instead have cc-pwCVTZ-PP and cc-pwCVQZ-PP, with core potentials. The valence is correlated, with any shells just under it, and the rest is frozen. It isn't extrapolated to a complete basis.", "thermal_terms": "An ideal gas at 1 bar, of rigid rotors with PBE0-D3(BJ)'s unscaled harmonic vibrations. The entropy of modes under about 100 cm⁻¹ is damped by Grimme's formula. Only one conformer counts, so entropies and free energies of floppy molecules are rough. All the methods share these terms, and the spin–orbit shift.", "charges_and_bond_orders": "Intrinsic charges and spin populations come from the DFT code's own form of intrinsic atomic orbitals, and bond orders are Wiberg–Mayer indices in similar orbitals.", "spin_orbit_coupling": "Its shift is that of self-consistent two-component PBE0, in a triple-zeta basis with spin–orbit core potentials on heavy atoms. A light degenerate radical has its first-order lowering instead, and a free F, Cl or Br atom has its hydride's shift plus that lowering (an atom's from the DFT code's built-in PBE atom)."}, "check_against_measurements": "This reaction counts as unchecked, as the check had too few cases like it. On 25 measured binding enthalpies of neutral ligands (mostly CO on transition metals, and amines and ethers on group 13), ωB97M-V is off by a mean of 13 kJ/mol (12%), and misses the marks that were set beforehand.", "check_of_the_search": "Of 139 random reactions that were searched again, with 2.5 times the effort and other random starts, 0 of 263 species and 2 of 32 saddles came out over 4 kJ/mol lower. The largest fall in a barrier was 41 kJ/mol (13%). The reaction enthalpies moved by a mean of 0.1 kJ/mol (0.04%). That leaves out 1 whose repeat hadn't ended.", "products_less_reactants": {"enthalpy_at_298_K_kJ_per_mol": {"ωB97M-V": 129.2, "PBE0-D3(BJ)": 121.3, "r²SCAN-D4": 118.4, "ωB97M(2)": 134.5, "CCSD(T)": 133.3}, "agreement": "The 5 values agree on its sign. They span 16 kJ/mol, or 12% of ωB97M-V's.", "its_parts_kJ_per_mol": {"ωB97M-V electronic energy": 140.0, "spin–orbit shift": -0.6, "PBE0-D3(BJ) zero-point energy": -11.4, "heating to 298 K": 1.2}, "PBE0-D3(BJ)_entropy_at_298_K_J_per_mol_K": 173, "ωB97M-V_Gibbs_energy_at_1_bar_kJ_per_mol": {"298 K": 78, "500 K": 42, "700 K": 8}, "D3(BJ)_dispersion's_part_of_PBE0's_value_kJ_per_mol": 26.1}, "the_broken_bond_in_PBE0-D3(BJ)": {"ligand": "NHMe2", "distances_Å": {"Ta–N": 2.373}, "bond_order": 0.36, "relaxed_force_constant_N_per_m": 98, "ligand's_intrinsic_charge_e": 0.23, "ligand's_Bader_charge_e": 0.12, "electronic_energy_to_part_the_unrelaxed_fragments_kJ_per_mol": 179, "their_relaxation_afterwards_kJ_per_mol": {"the rest": -42, "the ligand": -5}}, "ceilings_on_the_rate": {"method": "A rough ceiling, as no path was searched: the equilibrium constant, times the rate at which the two products would rejoin if every collision of hard spheres 5 Å across did so, and at most kT/h. A barrier to rejoining, a change of spin or the need to line up makes the real rate lower, perhaps by powers of ten. It's the forward rate alone, in the high-pressure limit, so a small molecule at a reactor's pressure can be far slower, and a surface far faster. The rates aren't checked against measurements, and an error of 10 kJ/mol changes one 8-fold at 300 °C. The methods share their entropies, whose error can be tenfold too, and isn't in the spread.", "200 °C": {"log10_of_the_rate_per_s": {"ωB97M-V": 4.6, "PBE0-D3(BJ)": 5.5, "r²SCAN-D4": 5.8, "ωB97M(2)": 4.0, "CCSD(T)": 4.2}, "spread_across_methods_in_powers_of_ten": 1.8, "in_ωB97M-V": {"set_by": "the products' parting", "ΔH_kJ_per_mol": 127, "log10_of_the_prefactor_of_exp(−ΔH/RT)_per_s": 18.6}}, "300 °C": {"log10_of_the_rate_per_s": {"ωB97M-V": 7.0, "PBE0-D3(BJ)": 7.7, "r²SCAN-D4": 8.0, "ωB97M(2)": 6.5, "CCSD(T)": 6.7}, "spread_across_methods_in_powers_of_ten": 1.5, "in_ωB97M-V": {"set_by": "the products' parting", "ΔH_kJ_per_mol": 126, "log10_of_the_prefactor_of_exp(−ΔH/RT)_per_s": 18.5}}, "400 °C": {"log10_of_the_rate_per_s": {"ωB97M-V": 8.7, "PBE0-D3(BJ)": 9.3, "r²SCAN-D4": 9.6, "ωB97M(2)": 8.3, "CCSD(T)": 8.4}, "spread_across_methods_in_powers_of_ten": 1.3, "in_ωB97M-V": {"set_by": "the products' parting", "ΔH_kJ_per_mol": 124, "log10_of_the_prefactor_of_exp(−ΔH/RT)_per_s": 18.4}}}, "species": [{"species": "TaCl5(NHMe2)", "name": "pentachloro(dimethylamine)tantalum", "formula": "C2H7Cl5NTa", "spin": "singlet", "starts_relaxed": {"by the learned potential": 40, "by DFT, until clearly higher": 1}, "in_PBE0-D3(BJ)": {"bonds_to_the_centre": [{"ligand": "Cl", "count": 1, "distances_Å": {"Ta–Cl": 2.27}, "bond_order": 1.07, "relaxed_force_constant_N_per_m": 267, "ligand's_intrinsic_charge_e": -0.23}, {"ligand": "Cl", "count": 2, "distances_Å": {"Ta–Cl": 2.341}, "bond_order": 0.88, "relaxed_force_constant_N_per_m": 196, "ligand's_intrinsic_charge_e": -0.34}, {"ligand": "Cl", "count": 2, "distances_Å": {"Ta–Cl": 2.32}, "bond_order": 0.93, "relaxed_force_constant_N_per_m": 213, "ligand's_intrinsic_charge_e": -0.32}, {"ligand": "NHMe2", "count": 1, "distances_Å": {"Ta–N": 2.373}, "bond_order": 0.36, "relaxed_force_constant_N_per_m": 98, "ligand's_intrinsic_charge_e": 0.23}], "angles_degrees": {"Cl–Ta–Cl": [89, 90, 96, 97, 167], "Cl–Ta–N": [80, 87, 174]}, "centre's_charge_e": {"intrinsic": 1.32, "Bader": 2.67}, "dipole_moment_D": 4.82, "highest_filled_level_eV": -8.45, "orbital_gap_eV": 5.29, "zero_point_energy_kJ_per_mol": 271.6, "entropy_at_298_K_J_per_mol_K": 497, "strongest_harmonic_infrared_bands_[cm⁻¹,km/mol]": [[352, 290], [372, 55], [397, 82], [933, 64], [3056, 70]], "atoms_Å": "Ta 0.000 0.000 0.000; Cl 1.692 -1.457 0.409; Cl -1.400 -0.777 1.707; Cl -1.153 -1.319 -1.521; Cl 0.996 1.102 -1.782; Cl 0.775 1.671 1.444; C -1.484 2.845 -0.839; N -1.778 1.560 -0.186; C -3.078 1.049 -0.649; H -1.369 2.684 -1.908; H -0.559 3.257 -0.443; H -2.303 3.549 -0.667; H -1.871 1.747 0.808; H -3.328 0.137 -0.113; H -3.856 1.799 -0.483; H -3.016 0.827 -1.712"}}, {"species": "TaCl5", "name": "tantalum pentachloride", "formula": "Cl5Ta", "spin": "singlet", "starts_relaxed": {"by the learned potential": 16, "by DFT, until clearly higher": 3}, "in_PBE0-D3(BJ)": {"bonds_to_the_centre": [{"ligand": "Cl", "count": 3, "distances_Å": {"Ta–Cl": 2.264}, "bond_order": 1.07, "relaxed_force_constant_N_per_m": 247, "ligand's_intrinsic_charge_e": -0.23}, {"ligand": "Cl", "count": 2, "distances_Å": {"Ta–Cl": 2.313}, "bond_order": 0.95, "relaxed_force_constant_N_per_m": 227, "ligand's_intrinsic_charge_e": -0.3}], "angles_degrees": {"Cl–Ta–Cl": [90, 120, 180]}, "centre's_charge_e": {"intrinsic": 1.3, "Bader": 2.6}, "dipole_moment_D": 0.01, "highest_filled_level_eV": -9.15, "orbital_gap_eV": 5.49, "zero_point_energy_kJ_per_mol": 17.2, "entropy_at_298_K_J_per_mol_K": 399, "strongest_harmonic_infrared_bands_[cm⁻¹,km/mol]": [[140, 9], [166, 10], [371, 182], [409, 194]], "atoms_Å": "Ta 0.000 0.000 0.000; Cl -1.525 -1.192 -1.175; Cl 1.696 -1.302 -0.883; Cl 0.947 1.844 -0.910; Cl -1.696 1.304 0.880; Cl 0.581 -0.656 2.087"}}, {"species": "HNMe2", "name": "dimethylamine", "formula": "C2H7N", "smiles": "CNC", "spin": "singlet"}], "run_times": ["search over shapes, conformers and spins, with the learned potential OrbMol-v2, 3 runs (6 to 16 atoms): 16 to 77 s each on 4 vCPUs (AMD EPYC, Intel Xeon).", "PBE0-D3(BJ) relaxations and vibrations, in the DFT code (16 atoms): 560 s on 8 vCPUs (AMD EPYC).", "single points in four functionals, with PBE0's charges and bond orders, in the DFT code (16 atoms): 222 s on 8 vCPUs (AMD EPYC).", "PBE0-D3(BJ) relaxations and vibrations, in the DFT code, 2 runs (6 to 10 atoms): 17 to 386 s each on 4 vCPUs (AMD EPYC).", "single points in four functionals, with PBE0's charges and bond orders, in the DFT code, 2 runs (6 to 10 atoms): 28 to 61 s each on 4 vCPUs (AMD EPYC).", "PBE0 single points without and with spin–orbit coupling, in the DFT code (16 atoms): 28 s on 8 vCPUs (AMD EPYC).", "CCSD(T) in a triple-zeta basis, and MP2 in a quadruple-zeta one, in the DFT code (16 atoms): 535 s on 32 vCPUs (AMD EPYC).", "PBE0 single points without and with spin–orbit coupling, in the DFT code, 2 runs (6 to 10 atoms): 4 to 8 s each on 4 vCPUs (AMD EPYC).", "CCSD(T) in a triple-zeta basis, and MP2 in a quadruple-zeta one, in the DFT code (6 atoms): 49 s on 16 vCPUs (AMD EPYC).", "CCSD(T) in a triple-zeta basis, and MP2 in a quadruple-zeta one, in the DFT code (10 atoms): 11 s on 8 vCPUs (AMD EPYC).", "PBE0-D3(BJ) single points of the two unrelaxed fragments, in the DFT code (6 atoms): 29 s on 8 vCPUs (AMD EPYC)."]}